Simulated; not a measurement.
{"fragment": "Si2Cl6", "formula": "Si2Cl6", "face": "hexagonal MoSi₂(10-11)", "about": "Part of a network of reactions for the thermal atomic layer deposition of MoSi2 on itself. The slab was cut from the crystal at rev-vdW-DF2's lattice (a = 4.612, c = 6.600 Å), and is 6.8 Å thick, with its lowest 45% of atoms held and Si outermost. In rev-vdW-DF2 it had the lowest surface energy, by only 0.7%, of 24 endings of 6 low-index faces that aren't polar, each in its smallest cell, at chemical potentials midway between those of the film's equilibria with its two neighbouring solids. In rev-vdW-DF2's tests of this slab with Cl, CO and an adatom, a finer k-mesh than the energies' moved an energy of adsorption by up to 0.02 eV (1.5%), a wider cell (where the site was the same) by 0.02 eV (1.3%), and more held layers by 0.03 eV (2.0%), where the percentages are of those energies' mean size. The solid MoSi2 of a cycle's reactions is the usual form, against which this one's static energy is +0.028 eV an atom in rev-vdW-DF2. The film is taken to be this form of the crystal, though it may grow in another, or be amorphous.", "method": "Plane-wave PAW DFT. rev-vdW-DF2 made the structures and vibrations, from starts that learned potentials proposed, and r²SCAN+rVV10, optB88-vdW and RPBE are single points on those structures. optB88-vdW is close kin to rev-vdW-DF2, so their agreement shows little, and RPBE has no dispersion, so it binds large fragments too weakly. A star marks what is adsorbed. Each fragment is alone in its cell on a clean face, where a film that grows is crowded and rough. Energies are electronic, with no zero-point energy unless they say so. The slab is Mo18Si42, with its lowest 27 atoms held, in a cell of 1.07 nm² by 25 Å, with a dipole correction. Its k-mesh is 2×2 shifted for structures and 3×3 for energies, which are extrapolated from a Gaussian smearing of 0.2 eV. Each energy had a search for lower electronic states. rev-vdW-DF2's also tested for a magnet, and the other methods have spin only where it found one. Free molecules and solids were relaxed in rev-vdW-DF2 too, in cells and meshes of their own, and each method has one cutoff for them and the slab. Atoms count as bonded within 1.22 times the sum of their covalent radii plus 0.1 Å, and hollows of different stacking aren't told apart. Wavenumbers are with the slab held still, so by the reduced mass the stretch of a bond to one of its atoms is too low, by up to about half where that atom is much the lighter.", "search": "The learned potential PET-MAD relaxed 112 starts, which were made by bringing the free molecule down onto the face, so a form that lies behind a barrier isn't among them. It then tried 96 changes to the lowest. Another learned potential relaxed 144 more starts. DFT relaxed 5 of the proposed structures.", "known_errors": ["Against 9 binding energies of H, O and small molecules on Ru, Rh and Ir, derived from measurements, the mean absolute error was 0.33 eV (29% of the mean size) in rev-vdW-DF2, 0.49 (43%) in r²SCAN+rVV10, 0.33 (29%) in optB88-vdW and 0.29 (25%) in RPBE. In rev-vdW-DF2, all of them were too strong. RPBE's error is mostly that of NH₃ and two alkanes, which it binds too weakly or not at all. In rev-vdW-DF2, 7 differences between them of over 0.2 eV (0.61 on average) were 25% off, and 100% had the right sign. So rev-vdW-DF2 missed our pass mark (0.2 eV and 25%, with differences under 50% off and 85% right in sign). Trends between faces are barely tested. No measured case had a halogen, a precursor or a large ligand, or was on Mo or a compound.", "A random 75 early fragments were searched again, about three times as hard and from another seed. In rev-vdW-DF2 that found a state over 0.1 eV lower (3% of a mean formation energy) in 6 of them, by at most 0.8 eV. The larger ones among them had had about 50 to 65 starts on PET-MAD, where later ones have 112."], "adsorption_energy_eV": {"reaction": "Si2Cl6(g) → Si2Cl6*", "rev-vdW-DF2": -0.55, "r²SCAN+rVV10": -0.56, "optB88-vdW": -0.72, "RPBE": 0.34, "range": "1.06 eV, 195% of their mean size (0.17 eV without RPBE)", "signs": "differ, but only by RPBE's"}, "formation_energy_eV": {"reaction": "6 HCl(g) + 2 SiH4(g) → Si2Cl6* + 7 H2(g)", "rev-vdW-DF2": -5.3, "r²SCAN+rVV10": -5.48, "optB88-vdW": -5.63, "RPBE": -3.68, "range": "1.95 eV, 39% of their mean size (0.33 eV without RPBE)", "signs": "agree"}, "desorption": {"about": "Whole, by detailed balance with an ideal gas, assuming that every collision sticks with no barrier, on 15 sites a nm². It may react sooner. The adsorbate's atoms vibrate harmonically on a rigid slab, with imaginary modes and those under 50 cm⁻¹ raised to that, which understates the entropy of what is loosely bound.", "°C": [200, 300, 400], "rev-vdW-DF2_zero_point_change_on_adsorbing_eV": 0.02, "free_energy_of_adsorption_at_10_Pa_eV": {"rev-vdW-DF2": [0.75, 1.01, 1.26], "r²SCAN+rVV10": [0.74, 1.0, 1.25], "optB88-vdW": [0.58, 0.84, 1.09]}, "log10_rate_constant_per_s": {"rev-vdW-DF2": [11.7, 12.5, 13.0], "r²SCAN+rVV10": [11.6, 12.4, 13.0], "optB88-vdW": [9.9, 11.0, 11.8], "range": [1.8, 1.5, 1.2]}, "unbound_at_this_structure_or_too_weakly_bound_for_a_rate_in": ["RPBE"]}, "in_rev-vdW-DF2": {"bonded": "no bond to the slab", "bonds_to_the_slab_Å": "none, and the nearest contact is 3.71 Å", "own_bonds_Å": {"Cl1–Si2": 2.05, "Si2–Cl3": 2.05, "Si2–Cl4": 2.05, "Si2–Si5": 2.35, "Si5–Cl6": 2.05, "Si5–Cl7": 2.05, "Si5–Cl8": 2.05}, "bader_charge_e": -0.07, "bader_charges_e": {"Cl1": -0.74, "Si2": 2.15, "Cl3": -0.73, "Cl4": -0.72, "Si5": 2.14, "Cl6": -0.72, "Cl7": -0.72, "Cl8": -0.74}, "work_function_eV": {"clean": 5.07, "with_it": 4.95}, "largest_move_of_a_slab_atom_Å": 0.01, "wavenumbers_cm-1": "7 12 17 20 25 33 35 66 67 115 116 125 163 165 197 198 226 328 430 559 560 571 583 588", "structure_Å": "Cl1 0.00 0.00 2.60; Si2 0.19 1.52 3.97; Cl3 -1.04 3.07 3.43; Cl4 -0.34 0.83 5.82; Si5 2.42 2.28 4.01; Cl6 3.69 0.70 3.68; Cl7 2.81 3.12 5.84; Cl8 2.71 3.68 2.55"}, "run_times": ["a search for a fragment's poses with the learned potential PET-MAD (68 atoms): 346 s on 16 vCPUs (AMD EPYC).", "relaxations with a learned potential, and not DFT (68 atoms): 7 s on one shared H100.", "rev-vdW-DF2 relaxation of a slab, 6 runs (60 to 68 atoms): 35 to 466 s each on 16 vCPUs (AMD EPYC, Intel Xeon).", "rev-vdW-DF2 single point on a slab, with a search for lower electronic states, 3 runs (60 to 68 atoms): 21 to 159 s each on 16 vCPUs (AMD EPYC, Intel Xeon).", "r²SCAN+rVV10 single point on a slab, with a search for lower electronic states, 2 runs (60 to 68 atoms): 76 to 94 s each on 16 vCPUs (AMD EPYC, Intel Xeon).", "optB88-vdW single point on a slab, with a search for lower electronic states, 2 runs (60 to 68 atoms): 38 to 59 s each on 16 vCPUs (Intel Xeon).", "RPBE single point on a slab, with a search for lower electronic states, 2 runs (60 to 68 atoms): 21 to 33 s each on 16 vCPUs (AMD EPYC, Intel Xeon).", "rev-vdW-DF2 force constants of an adsorbate by finite differences in the DFT code, 2 runs (68 atoms): 277 to 315 s each on 16 vCPUs (Intel Xeon)."]}